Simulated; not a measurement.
{"formula": "Sb2Se3", "space_group": "R-3m", "property": "barrier to an ion's migration", "of": {"ion": "Sb", "charge": 3, "mechanism": "vacancy", "path": "the easiest"}, "method": {"name": "HSE06 in a supercell, on paths from nudged elastic bands in the learned potential PET-MAD", "program": "The DFT code, with UPET 0.3.1 and ASE 3.30 for the paths", "known_error": "In our tests on 21 barriers of charged defects in insulators, nearly all of them vacancies, HSE06 missed the measured one by 0.16 eV on average and was too low in 17, where r²SCAN missed by 0.13 eV; none of those had a charge of over 2, for which supercells err more."}, "notes": ["The barrier is the least energy, above the lowest form of one isolated vacancy, at which the hops that were found join into an endless path. The energy to make the vacancy, its binding to other defects, and zero-point motion are left out.", "The potential's own figures come from structures that the learned potential PET-MAD relaxed and DFT didn't. The potential was trained on r²SCAN, and has no notion of charge.", "HSE06 samples the supercell's whole zone with a mesh of 4 k-points.", "The search follows a limited number of forms and hops, and can miss a lower path.", "Fixed settings of the search for hops, unless a run says otherwise: BFGS relaxes the defect's forms to 0.015 eV/Å or for 150 steps, whichever comes first. Each hop is first relaxed halfway along, in up to 5 of the roomiest ways past the atoms in between. Only hops that may bear on a barrier, and a few more, get a band, by one of those ways. Another way gets one only if its middle lies below that band's top, so a lower way can be missed. A band starts with 5 to 9 images between its ends, and has springs of 1 eV/Å² and the improved tangent. FIRE moves it to 0.3 eV/Å or for 25 steps, and then, with its top image climbing and looser limits for the others, to 0.04 eV/Å or for 80 steps. A band that passes a resting place is split there. A top image that hasn't settled is then moved on its own, by BFGS. A hop is given up if its ends relax to other places, if over 0.12 eV/Å is left on its top image, or if an atom jumps over 2.2 Å between images. In a larger cell BFGS relaxes each form and saddle to 0.01 eV/Å or for 110 steps, with a saddle kept from moving along its unstable mode, or along its band if none is found. It counts as lost there if its fastest atom's distance to one of its 4 nearest neighbours changes by over 0.3 Å. Any band still running 120 minutes into the search is stopped, and so is any relaxation at 180 minutes.", "Fixed settings of the denser bands in PET-MAD: up to 12 hops that still have no saddle, and may decide the easiest path or the barrier that was asked for, get such bands from two starts, and keep the lower. Those have 7 to 35 images between their ends, whatever number the run has set, and springs of 5 eV/Å². FIRE moves them whole for up to 250 steps, and only then do their top images climb, by BFGS. They are given up 220 minutes into the search, and in this potential the search's other two limits on time are 180 minutes longer than usual.", "Fixed settings of DFT's correction of a hop: it takes up to 10 quasi-Newton steps, which start from the potential's force constants and move no atom over 0.2 Å. They end once the next is predicted to change the energy by under 0.02 eV, or 0.06 after the last that is allowed, and that change is added. A saddle whose first forces reach 0.15 eV/Å (rms) is also tested by a step off it, if any step is left. HSE06 takes its own such steps after the semilocal functional's, from that one's geometry and force constants wherever it has settled the cell.", "The values leave out spin–orbit coupling.", "The remaining notes are on the crystal's structure and ground state.", "With spin–orbit coupling a gap in r²SCAN+rVV10 is usually too narrow, so it needn't be nearer the real one than the gap without."], "caution": "Some of these results are doubtful; see the notes after them.", "values": {"barrier_eV": 0.65, "path_crosses_the_crystal": "in the ab plane", "hops_calculated_in_DFT": [{"between": "two Sb sites", "length_Å": 4.03, "direction": "along a", "saddle_above_the_lowest_form_eV": 0.65}], "neighbours_of_the_moving_ion": {"at_the_limiting_saddle": "3 Se at 2.56 to 2.65 Å, 1 more Se at 3.04 Å and 2 Sb at 3.41 to 3.59 Å", "nearest_other_atom_there": "Se at 3.98 Å", "nearest_Se_there_had_they_not_moved": "1.66 to 3.22 Å", "nearest_Se_when_it_is_on_its_lattice_site": "6 at 2.79 to 2.99 Å"}, "by_the_learned_potential_alone": {"barrier_without_size_correction_eV": 1.26, "energies_along_the_limiting_hop_without_size_correction_eV": [0.0, 0.24, 1.03, 1.2, 1.26, 1.21, 0.86, 0.19, 0.0], "limiting_hop_bows_by_Å": 0.5}}, "structure": {"cell": {"a": 4.03, "c": 28.992}, "sites": [["Sb", "6c", 0, 0, 0.3981], ["Se", "3a", 0, 0, 0], ["Se", "6c", 0, 0, 0.2153]], "relaxed_in": "r²SCAN+rVV10", "starting_structure": "a calculated one from the Open Quantum Materials Database"}, "ground_state": {"method": "r²SCAN+rVV10", "program": "dft", "energy_above_hull_meV_per_atom": 17, "magnetic_order": "none"}, "notes_on_the_results": {"notes": ["The supercell has 80 atoms and repeats every 13.4 Å, with the crystal's lattice held. The vacancy is made by removing Sb³⁺, against a uniform background charge, so no polaron goes with it. A real vacancy may take a lower charge than that. The lattice is r²SCAN+rVV10's, and HSE06's own could give another barrier. Nothing is added to HSE06 for the dispersion forces that the ground state's method has. The potential has no notion of charge, so its own energies may be those of another charge.", "The barrier isn't corrected for the strain between the defect and its periodic copies, which is often worth 0.1 eV. The potential's correction, from a cell of 320 atoms (21.0 Å), wasn't applied, since the potential misses HSE06's energy for a form or saddle here by over 0.2 eV. The potential's own barrier is about the same in both cells, at 1.26 and 1.25 eV. By a sum over point charges, the charge's interaction with its copies makes the barrier too high by about 0.8 eV divided by the static permittivity, which wasn't calculated.", "For comparison, r²SCAN+rVV10 by the DFT code puts the limiting saddle 1.04 eV above the same form of the vacancy, in the same supercell, where HSE06 has 0.65.", "On the vacancy as r²SCAN+rVV10 had relaxed it, HSE06 found forces of 0.13 eV/Å (rms), and took 1 step, which moved atoms by up to 0.08 Å. On the saddle as r²SCAN+rVV10 had relaxed it, HSE06 found forces of 0.15 eV/Å (rms), and took 8 steps, which moved atoms by up to 0.27 Å.", "Of 4 candidate hops, the potential has a finished band for 3. With no correction for the cell's size, it has the limiting hop's top at 1.26 eV. The lowest hops that this calculation left to the potential are one of 5.91 Å along c, with its top at 1.58 eV; one of 4.42 Å, at 2.03 eV. Those with no finished band include one of 5.98 Å, whose roughly relaxed middle lies at 3.59 eV.", "HSE06's barrier was sought only for the easiest path. In the semilocal functional, the easiest path takes 1.04 eV, and joining hops into one network in all three directions takes 1.70 eV without a size correction, by a calculation that rests partly on structures which only the potential relaxed.", "To the potential this lattice is squeezed, with a mean pressure of 1.0 GPa, which can shift its own values.", "In the supercell the potential has 1.26 eV for the saddle that limits its own easiest path, and on the same structures, with no atom moved, a second potential, PET-OMat, has 1.30 eV.", "The remaining notes are on the crystal's structure and ground state.", "The crystal lies 17 meV per atom above another structure of this formula, a measured one (COD 1537807) in space group Pnma, whose strongest bonds, judged by their lengths, form chains.", "In r²SCAN+rVV10, a gap as narrow as this crystal's is often half the real one, or less."]}, "run_times": {"this_property": ["HSE06 single point (5 atoms, 100 k-points): 9 s on 16 vCPUs (AMD EPYC).", "HSE06 single point, 11 runs (79 atoms, 4 k-points, charged cell): 1.7 to 2.5 min each on 32 vCPUs (AMD EPYC), summing to 25 min.", "The learned potential PET-MAD, relaxations and nudged elastic bands for a vacancy's hops, then single points of the smaller cell in PET-OMat (79 atoms, at least 3 paths, minima and saddles relaxed again with 319 atoms): 4.6 min on 16 vCPUs (AMD EPYC).", "The learned potential PET-MAD, finite-difference Hessian to precondition DFT's steps, 2 runs (79 atoms): 50 to 52 s each on 4 vCPUs (AMD EPYC).", "r²SCAN+rVV10 single point, 4 runs (79 atoms, 4 k-points, charged cell): 18 to 41 s each on 16 vCPUs (AMD EPYC), summing to 1.9 min.", "Together these used 15 vCPU-hours."]}}